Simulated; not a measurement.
{"formula": "Ag2CdSnS4", "space_group": "I-42m", "property": "band gap", "method": {"name": "HSE06, without phonons or spin–orbit coupling, but for the values that name the coupling", "program": "dft", "known_error": "In our tests on 80 compounds of Cu or Ag, HSE06 missed the measured gap by 0.35 eV on average, and was usually too narrow."}, "notes": ["The change that spin–orbit coupling makes to the gap is from HSE06 made self-consistent with it."], "caution": "The crystal's structure or ground state is in some doubt; see the notes after the results.", "structure": {"cell": {"a": 5.704, "c": 11.89}, "sites": [["Ag", "4d", 0, 0.5, 0.25], ["Cd", "2a", 0, 0, 0], ["Sn", "2b", 0, 0, 0.5], ["S", "8i", 0.24, 0.24, 0.3784]], "relaxed_in": "r²SCAN+rVV10", "starting_structure": "a calculated one from the Alexandria database"}, "values": {"band_gap_eV": 1.31, "gap_type": "direct", "valence_top_at": "Γ", "conduction_bottom_at": "Γ", "least_direct_gap_eV": 1.31, "band_gap_with_spin_orbit_eV": 1.29, "least_direct_gap_with_spin_orbit_eV": 1.29}, "ground_state": {"method": "r²SCAN+rVV10", "program": "dft", "energy_above_hull_meV_per_atom": 14, "band_gap_eV": 0.61, "band_gap_with_spin_orbit_eV": 0.58, "magnetic_order": "none"}, "notes_on_the_results": {"notes": ["The remaining notes are on the crystal's structure and ground state.", "Another structure of this formula, one from OQMD in space group Pc, lies 7 meV per atom below the crystal."]}, "run_times": {"this_property": ["HSE06 single point with band energies (8 atoms, 75 k-points, bands at 1 k-point): 35 s on 16 vCPUs (AMD EPYC).", "HSE06 single point (8 atoms, 16 k-points): 11 s on 16 vCPUs (AMD EPYC).", "HSE06+SOC single point (8 atoms, 16 k-points): 29 s on 16 vCPUs (AMD EPYC).", "Together these used 20 vCPU-minutes."]}}